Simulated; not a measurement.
{"formula": "Th3CmO8", "space_group": "R-3m", "property": "band gap", "method": {"name": "HSE06, without phonons or spin–orbit coupling", "program": "dft", "known_error": "In our tests on four magnetic dioxides of actinides, HSE06 missed the measured gap by 0.3 eV on average."}, "notes": ["HSE06 with spin–orbit coupling isn't set up here for magnets.", "Spin–orbit coupling, which is left out, may change this gap.", "Coordinates of k are in the reciprocal axes of the conventional cell.", "The remaining notes are on the crystal's structure and ground state.", "Nearly all the compounds of Cm from which the hull is built are copies of like elements' compounds, so a missing competing phase is likelier than usual.", "A partly filled 5f shell has several states in r²SCAN, and a calculation can end in one that is up to 0.1 eV per atom above the lowest, with another gap and another ranking of the magnetic orders.", "The ground state's moments on curium are the spins alone, without the orbital moments that spin–orbit coupling brings. The real moments on curium, and their order, may be quite different, or they may vanish.", "r²SCAN can choose the wrong magnetic order in a metal."], "caution": "The crystal's structure or ground state is in some doubt; see the notes after the results.", "structure": {"cell": {"a": 3.932, "c": 38.493}, "sites": [["Th", "3a", 0, 0, 0], ["Th", "6c", 0, 0, 0.2486], ["Cm", "3b", 0, 0, 0.5], ["O", "6c", 0, 0, 0.0634], ["O", "6c", 0, 0, 0.1857], ["O", "6c", 0, 0, 0.3121], ["O", "6c", 0, 0, 0.439]], "relaxed_in": "r²SCAN", "starting_structure": "a guess, made by putting other elements into another crystal's structure, with its cell estimated from like compounds, by learned potentials and a fit to DFT's volumes"}, "values": {"band_gap_eV": 0.32, "gap_type": "direct", "valence_top_at": "zone-boundary point k = (0, 0, 1.5)", "conduction_bottom_at": "zone-boundary point k = (0, 0, 1.5)", "least_direct_gap_eV": 0.32, "band_gap_with_spin_orbit_eV": null}, "ground_state": {"method": "r²SCAN", "program": "dft", "energy_above_hull_meV_per_atom": 13, "band_gap_eV": 0.0, "band_gap_with_spin_orbit_eV": 0.0, "magnetic_order": "ferromagnetic", "kind_of_order_is_decided_in_this_method": false}, "notes_on_the_results": {"notes": ["Both edges belong to the majority spin.", "The valence bands are as high at Γ, to within 0.01 eV.", "The remaining notes are on the crystal's structure and ground state.", "The magnetic order is undecided, since the lowest states are too close to rank with confidence.", "The ground state's Fermi level lies about 0.9 eV below a gap of about 2.2 eV, with 1 hole between them for every 12 atoms. r²SCAN puts the filled 5f levels of curium too high and the empty ones too low, which can close a gap, and then makes its magnetic order unreliable. Such salts are usually insulators, so the real crystal may well have a gap."]}, "run_times": {"this_property": ["HSE06 single point with band energies, 3 runs (12 atoms, 100 k-points, spin-polarised): from 1.7 min (bands at 3 k-points) to 5.0 min (bands at 8 k-points) on 16 vCPUs, summing to 11 min.", "PBEsol+U single point, 2 runs (12 atoms, 16 k-points, spin-polarised): 9 s each on 4 vCPUs (Intel Xeon).", "PBEsol+U search for the lowest filling of the orbitals (12 atoms, 16 k-points, spin-polarised, light settings): 8 s on 4 vCPUs (Intel Xeon).", "Together these used 2.9 vCPU-hours."]}}